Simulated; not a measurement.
{"formula": "Sr3Cr2HfO9", "space_group": "C2", "property": "piezoelectric response", "method": {"name": "r²SCAN+U (U = 1 eV on Cr), from the Berry phases and stresses of strained cells, the Born charges and the vibrations at Γ, at 0 K, with those charges from Berry phases, and with the electronic permittivity in HSE06, in its magnetic order and averaged over that order's domains", "program": "dft", "known_error": "In our tests of r²SCAN on three crystals like wurtzite, d₃₃ was 2 to 20% from the measured one, and a soft crystal's coefficients, or those whose electrons' and atoms' parts largely cancel, can be much further off; none of those tests was on a magnet."}, "notes": ["Perturbation theory here doesn't take r²SCAN with spin, so the electronic permittivity, on which k² and g rest in part, is HSE06's. In our tests HSE06's electronic permittivity was 5% below the measured one in MnO, and 7 to 25% below PBEsol+U's in four oxides.", "The coefficients are the independent ones of one structural domain, in Voigt's notation, with x along a and y in the plane of a and b. e is for a held strain, and d for a free crystal. Both change sign in the inverted crystal.", "The values leave out spin–orbit coupling.", "The remaining notes are on the crystal's structure and ground state.", "r²SCAN+U can choose the wrong magnetic order, or give one to a crystal that really has none.", "With a U, an order of the d orbitals can distort a crystal far more than it really does."], "structure": {"cell": {"a": 9.531, "b": 5.564, "c": 6.796, "beta": 90.85}, "sites": [["Sr", "2a", 0, 0, 0], ["Sr", "4c", 0.1678, 0.4987, 0.676], ["Cr", "4c", 0.1651, 0.4965, 0.159], ["Hf", "2b", 0, 0.9991, 0.5], ["O", "2a", 0, 0.5066, 0], ["O", "4c", 0.0831, 0.2533, 0.3213], ["O", "4c", 0.0843, 0.7372, 0.3237], ["O", "4c", 0.1772, 0.0004, 0.6743], ["O", "4c", 0.2483, 0.2617, 0.0014]], "relaxed_in": "r²SCAN+U (U = 1 eV on Cr)", "starting_structure": "a calculated one from the Alexandria database"}, "values": {"largest_longitudinal_e_C_per_m2": 1.07, "largest_longitudinal_d_pC_per_N": 3.7, "largest_shear_d_pC_per_N": 4.8, "size_of_hydrostatic_d_pC_per_N": 2.7, "largest_longitudinal_g_mV_m_per_N": 12.5, "largest_thickness_coupling_k2_percent": 1.2, "largest_shear_thickness_coupling_k2_percent": 0.8, "largest_clamped_film_e31f_C_per_m2": 0.51, "largest_harvesting_figure_GPa": 0.89, "e_C_per_m2": {"e14": 0.3, "e16": -0.35, "e21": -0.25, "e22": -1.07, "e23": -0.07, "e25": 0.31, "e34": -0.19, "e36": 0.27}, "d_pC_per_N": {"d14": 2.4, "d16": -3.0, "d21": 0.0, "d22": -3.7, "d23": 1.0, "d25": 2.7, "d34": -1.6, "d36": 2.3}, "elastic_constants_GPa": {"C11": 332, "C12": 104, "C13": 109, "C22": 318, "C23": 105, "C33": 316, "C44": 116, "C55": 111, "C66": 111, "C15": 6.6, "C25": -0.5, "C35": 2.0, "C46": -5.3}}, "ground_state": {"method": "r²SCAN+U", "program": "dft", "energy_above_hull_meV_per_atom": 33, "magnetic_order": "antiferromagnetic"}, "notes_on_the_results": {"notes": ["The longitudinal e is largest in size along b, at −1.07 C/m². Of that, 0.00 comes from the electrons with the atoms held, and −1.07 from the atoms' shifts.", "A plate's most nearly longitudinal thickness vibration has a coupling k² of up to 1.2%, with the plate's normal along b. Along it, the static permittivity with the cell held is 33.0, and the stiffness against stretching is 318 GPa. A shear thickness vibration's k² is up to 0.8%, with the normal along (x, y, z) = (−0.74, 0.00, 0.67). Its motion is along (x, y, z) = (0.00, 1.00, 0.00), with an e of 0.56 C/m² in size and a stiffness at zero field of 118 GPa. The static permittivity along that normal is 35.9.", "In a film that its substrate holds in the plane, the transverse coefficient e₃₁,f, which is the charge on its faces for a stretch in the plane, is up to 0.51 C/m² in size, with the film's normal along b. With that normal, e₃₁,f is +0.51 C/m² for a stretch along (x, y, z) = (0.60, 0.00, 0.80), against −0.13 for one across that. Of the +0.51, −0.11 comes from the electrons with the atoms held, and +0.62 from the atoms' shifts, to which the vibration at 109 cm⁻¹ (95% Sr, by kinetic energy) gives +0.35. The harvesting figure e₃₁,f²/ε is up to 0.89 GPa, with the normal along b, where the film's relative permittivity is 33.4.", "In size, the largest longitudinal d is 3.7 pC/N, along b. The largest voltage coefficient g of a plate with electrodes on its faces, which is d over the free crystal's permittivity, both along its normal, is 12.5 mV m/N, along b. The largest shear coefficient of any cut is 4.8 pC/N in size, with the field along (x, y, z) = (−0.80, 0.00, 0.59), and the shear in a plane that contains the field. The hydrostatic coefficient, which is the polarisation that an equal pressure on all sides gives, is 2.7 pC/N in size. For a field along the polar axis, in whichever sense gives the larger result, the least of the three principal strain coefficients is −2.0 pC/N.", "For comparison, the crystal was relaxed again and calculated wholly in PBEsol, with a U of 2.8 eV on Cr. Its volume there is 1.2% smaller. Its gap on the k-mesh is then 0.63 eV. That gives a largest longitudinal e of 0.89 C/m² and d of 3.5 pC/N. That relaxation, and any run in PBEsol with phonons or Berry phases, count in this record's times, but not in its values.", "The remaining notes are on the crystal's structure and ground state.", "The crystal's relaxation began in space group P-3m1 with 15 atoms in the primitive cell, and didn't keep that symmetry.", "In our tests on oxides of tetravalent or pentavalent Cr, so narrow a gap in r²SCAN with a U was typically a quarter of HSE06's. So it may be several times too narrow, though the only one that we could set against measurement was too wide."]}, "run_times": {"this_property": ["r²SCAN+U finite-difference Γ-point phonons with their ground state (30 atoms, 120 k-points, spin-polarised): 2.3 h on 16 vCPUs (AMD EPYC).", "r²SCAN+U single point with Berry-phase polarisation, 104 runs (30 atoms, spin-polarised): from 80 s (175 k-points) to 8.6 min (240 k-points) on 16 vCPUs, summing to 4.6 h.", "HSE06 single point (30 atoms, 24 k-points, spin-polarised): 40 min on 16 vCPUs (AMD EPYC).", "HSE06 DFPT permittivity and Born charges with their ground state (30 atoms, 24 k-points, further k-points of its own for the field's response, spin-polarised): 58 min on 32 vCPUs (Intel Xeon).", "PBEsol+U single point, 3 runs (30 atoms, spin-polarised): from 21 s (24 k-points) to 87 s (192 k-points) on 16 vCPUs, summing to 2.2 min.", "PBEsol+U search for the lowest filling of the orbitals (30 atoms, 8 k-points, spin-polarised, light settings): 7.2 min on 4 vCPUs (Intel Xeon).", "PBEsol+U relaxation, 2 runs (30 atoms, spin-polarised): 46 s (120 k-points, 2 steps) and 68 s (64 k-points, 8 steps) on 16 vCPUs (AMD EPYC).", "PBEsol+U single point with band energies, 2 runs (30 atoms, 120 k-points, spin-polarised): 42 s (bands at 33 k-points) and 64 s (bands at 111 k-points) on 16 vCPUs (AMD EPYC).", "PBEsol+U DFPT Γ-point phonons, permittivity and Born charges with their ground state (30 atoms, 120 k-points, further k-points of its own for the field's response, spin-polarised): 87 min on 16 vCPUs (Intel Xeon).", "PBEsol+U single point with Berry-phase polarisation, 9 runs (30 atoms, 8×8×8 k-mesh, spin-polarised): 1.7 to 10 min each on 16 vCPUs, summing to 37 min.", "Together these used 187 vCPU-hours."]}}